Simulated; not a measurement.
{"film": "hydrogenated amorphous silicon, with 10% H", "guest": "Os", "charge": "0", "method": "Plane-wave PAW DFT in our DFT code, at Γ, in fixed periodic cells with one added atom of the guest. Many starts were proposed by a learned potential, and r²SCAN found every structure here, with a cutoff of 330 eV, coarse grids and a held total spin. Energies are single points at those structures, with a free spin and the program's search for lower electronic states, in r²SCAN, r²SCAN+rVV10 and PBEsol at 570 eV, and in HSE06 and DD-PBE0 at 510 eV. (The cutoffs are smooth, and the program's warnings quote their upper ends, 10% higher.) Another method may prefer another site, spin or path than r²SCAN's. DD-PBE0 is PBE0 with 1/ε∞ of exact exchange, here 0.09. A full shell with a wide gap was tested for a magnetic state only in r²SCAN. There is no spin–orbit coupling, and no thermal or zero-point term. A cell's highest filled and lowest empty Kohn–Sham levels are given where they lie at the guest, shifted for its images, which can put them outside the gap.", "cells": "The film is modelled by 6 periodic cells, with no surface, which were chosen from 20 for a low energy, a wide gap and few dangling bonds. First learned NEP potentials quenched them from the melt at a median rate of about 20 K/ps and a chosen density, with springs against gas molecules, and the learned PET-MAD-S 1.6 annealed those. r²SCAN, in an earlier build of our DFT code, then aged each by keeping whichever of over 100 local disturbances lowered it, and r²SCAN+rVV10 relaxed it to zero stress. This record uses 3 of them.", "check_against_measurements": "This has only loose comparisons, with trap-limited diffusion in amorphous silicon without hydrogen. r²SCAN's barriers of Cu⁺, Ag⁺ and Li⁺ are 9%, 27% and 41% under those, and neutral Au's is 29% over. In the method's main check, which it missed, singly charged ions' barriers in SiO₂ and As₂Se₃ were about a quarter too low.", "known_errors": "Cells' barriers scatter by a median 21% of their mean. A missed chain leaves a barrier too high, and a missed site too low. Searched twice as hard from another seed, 11 barriers under 2.8 eV moved by a mean of 7% (37% at worst). Higher ones are usually too high: 11 moved by a mean of 12% (39% at worst), mostly downwards. The RPA, at r²SCAN's structures, differed from 113 full shells' barriers by a mean of 4%, and VASP's r²SCAN from 14 barriers by 1%. In cells four times as large, 9 barriers at charge +1 moved by a mean of 1.4%, and 3 other saddles weren't found again. Real films have rarer and deeper traps, and other defects, than a few small cells do.", "film_alone": {"atoms_in_a_cell": {"H": 12, "Si": 108}, "density_g_per_cm3": 2.16, "r²SCAN_permittivity_at_Γ_as_a_median_of_three_cells": {"static": 11.52, "optical": 11.04}, "gap_at_Γ_eV": {"r²SCAN": 1.27, "r²SCAN+rVV10": 1.26, "PBEsol": 1.04, "HSE06": 1.65, "DD-PBE0": 1.51}}, "definitions": "A cell's barrier is the highest top on the lowest chain of hops found that takes the guest from its lowest site to a site at least 10 Å away, and counts from the lowest site. The search, in r²SCAN, pulled the guest from the low sites in many directions, ran elastic bands between some of them, converged the saddles that mattered, and relaxed to both sides of each. The other methods were run only at the first site and r²SCAN's one or two highest tops, so they can miss their own highest. It's that atom's own barrier, with no field and no other defect. The charge is the whole cell's, and the barrier has no correction for its images. The film's strain energy is that of its atoms as they stand, with the guest taken away, over the untouched film. Its lasting change compares the last site with the first, each emptied and relaxed. Two of the film's atoms count as bonded up to 0.33 Å over their covalent radii's sum, unless both are Si, Ge, B or P and they share two or more N, O or C neighbours. A bond is listed as broken or made only if their distance also changes by over 0.5 Å, and a metal's contacts with metals, Si or Ge aren't listed.", "this_charge's_mean_energy_over_the_stablest_at_mid-gap_eV": {"r²SCAN": 0.0, "HSE06": 0.0}, "methods_spread_percent_of_r²SCAN's": 19, "methods_agree_on_the_cells'_order": false, "by_cell": {"cell 1": {"search": "3 paths that a learned potential proposed, 283 pulls (108 of them drawing together atoms of the film that had lost a bond) and 21 bands met 160 sites and 7 converged saddles, in 21,269 force calls, of which the last 8,292 gained little or nothing.", "r²SCAN": {"lowest_site": {"film's_bonds_changed": {"broken": {"Si–Si": 2}}, "neighbours_Å": "Si 2.26, Si 2.33, Si 2.42, Si 2.42, Si 2.61, Si 2.64", "cell's_moment_μB": 0, "lowest_empty_level": {"over_the_film's_valence_edge_eV": 0.72, "share_on_the_guest": 0.21}, "film's_strain_energy_eV": 2.36, "atoms_within_3.6_Å_of_the_guest_xyz": "Si -0.08 -1.00 2.02; Si 1.96 -0.48 -1.18; Si -0.07 1.74 1.68; Si -2.42 -0.11 -0.09; Si 0.13 -2.21 -1.38; Si -1.47 -0.70 -2.08; Si 0.54 2.97 -1.69; Si -0.63 1.27 -3.16"}, "highest_top": {"distance_from_the_lowest_site_Å": 10.6, "film's_bonds_changed_since_then": {"broken": {"Si–H": 1}, "made": {"Si–Si": 2}}, "neighbours_Å": "H 1.65, H 1.92, Si 2.25, Si 2.38, Si 2.49, Si 2.52", "cell's_moment_μB": 0, "film's_strain_energy_eV": 5.11, "atoms_within_3.6_Å_of_the_guest_xyz": "H -0.99 1.25 0.43; H -1.58 -0.76 -0.78; Si 1.78 -0.32 1.34; Si 1.32 1.96 -0.29; Si 1.51 -1.63 -1.12; Si -1.90 -0.58 1.55; Si -2.56 0.09 -1.79; H 0.73 3.18 0.34; Si 0.40 2.03 -2.60; H -2.93 0.50 1.66; Si -0.78 0.14 -3.37"}, "hops": [{"top_eV": 2.12, "top_is": "the highest point of a pull or a band, as no saddle converged", "neighbours_at_the_top_Å": "Si 2.26, Si 2.44, Si 2.44, Si 2.47, Si 2.57, Si 2.78, Si 2.78", "next_site_eV": 0.62, "neighbours_there_Å": "Si 2.26, Si 2.32, Si 2.36, Si 2.39, Si 2.44, Si 2.63", "guest_moves_Å": 2.7, "film's_largest_move_Å": 0.8}, {"top_eV": 2.71, "top_is": "the highest point of a pull or a band, as no saddle converged", "neighbours_at_the_top_Å": "Si 2.25, Si 2.28, Si 2.43, Si 2.44, Si 2.66, Si 2.81, Si 2.83", "next_site_eV": 2.03, "neighbours_there_Å": "Si 2.28, Si 2.36, Si 2.38, Si 2.38, Si 2.39, Si 2.44", "guest_moves_Å": 2.4, "film's_largest_move_Å": 1.4}, {"top_eV": 2.85, "neighbours_at_the_top_Å": "Si 2.21, Si 2.37, Si 2.38, Si 2.47, Si 2.49, Si 2.81, Si 3.08", "next_site_eV": 1.41, "neighbours_there_Å": "H 1.64, Si 2.32, Si 2.38, Si 2.39, Si 2.40, Si 2.57, Si 2.58, Si 2.66", "guest_moves_Å": 3.1, "film's_largest_move_Å": 1.6, "lesser_sites_passed": 3}, {"top_eV": 2.36, "neighbours_at_the_top_Å": "H 1.62, Si 2.35, Si 2.37, Si 2.45, Si 2.54, Si 2.59, Si 2.88, Si 2.99", "next_site_eV": 1.64, "neighbours_there_Å": "H 1.65, Si 2.46, Si 2.49, Si 2.53, Si 2.57, Si 2.58, Si 2.61", "guest_moves_Å": 1.3, "film's_largest_move_Å": 1.9}, {"top_eV": 2.48, "top_is": "the highest point of a pull or a band, as no saddle converged", "neighbours_at_the_top_Å": "H 1.60, Si 2.35, Si 2.36, Si 2.42, Si 2.47, Si 2.94", "next_site_eV": 1.94, "neighbours_there_Å": "H 1.59, Si 2.29, Si 2.33, Si 2.46, Si 2.47, Si 2.58", "guest_moves_Å": 2.1, "film's_largest_move_Å": 3.1, "lesser_sites_passed": 1}, {"top_eV": 2.87, "neighbours_at_the_top_Å": "H 1.65, H 1.92, Si 2.25, Si 2.38, Si 2.49, Si 2.52", "next_site_eV": 1.95, "neighbours_there_Å": "H 1.59, H 1.61, Si 2.48, Si 2.49, Si 2.52, Si 3.02, Si 3.05", "guest_moves_Å": 1.6, "film's_largest_move_Å": 2.0, "lesser_sites_passed": 1}], "film's_bonds_changed_at_the_end": {"broken": {"Si–H": 2}, "made": {"Si–Si": 2}}, "lasting_change_in_the_film_eV": 0.76}}, "cell 2": {"search": "6 paths that a learned potential proposed, 173 pulls (61 of them drawing together atoms of the film that had lost a bond) and 10 bands met 157 sites and 2 converged saddles, in 16,879 force calls, of which the last 8,248 gained little or nothing.", "r²SCAN": {"lowest_site": {"film's_bonds_changed": {"broken": {"Si–Si": 4}, "made": {"Si–Si": 4}}, "neighbours_Å": "Si 2.29, Si 2.33, Si 2.38, Si 2.39, Si 2.46, Si 2.61", "cell's_moment_μB": 0, "film's_strain_energy_eV": 1.46, "atoms_within_3.6_Å_of_the_guest_xyz": "Si -1.29 -0.59 1.80; Si -2.20 0.63 -0.44; Si 0.15 -2.30 -0.61; Si 1.06 0.57 2.07; Si 0.86 2.29 0.25; Si -0.54 0.17 -2.54"}, "highest_top": {"distance_from_the_lowest_site_Å": 10.8, "film's_bonds_changed_since_then": {"broken": {"Si–H": 2, "Si–Si": 9}, "made": {"Si–H": 1, "Si–Si": 8}}, "neighbours_Å": "H 1.59, H 1.77, Si 2.40, Si 2.42, Si 2.44, Si 2.76, Si 2.99, Si 3.01", "cell's_moment_μB": 0, "film's_strain_energy_eV": 4.48, "atoms_within_3.6_Å_of_the_guest_xyz": "H -0.17 1.49 -0.53; H 1.08 0.42 -1.33; Si -1.75 -0.13 -1.65; Si -2.09 -0.58 1.08; Si 0.67 -2.00 -1.23; Si 2.44 0.83 -0.47; Si 2.17 0.09 1.70; Si 0.55 1.60 2.47; Si 1.00 -1.95 2.07; Si -1.77 1.52 2.02; Si -1.61 2.33 -1.73; Si -1.34 -2.21 2.45"}, "hops": [{"top_eV": 2.12, "top_is": "the highest point of a pull or a band, as no saddle converged", "neighbours_at_the_top_Å": "Si 2.29, Si 2.36, Si 2.40, Si 2.43, Si 2.46, Si 2.46", "next_site_eV": 0.1, "neighbours_there_Å": "Si 2.31, Si 2.39, Si 2.40, Si 2.42, Si 2.50, Si 2.60", "guest_moves_Å": 0.4, "film's_largest_move_Å": 0.3}, {"top_eV": 2.1, "top_is": "the highest point of a pull or a band, as no saddle converged", "neighbours_at_the_top_Å": "Si 2.29, Si 2.31, Si 2.34, Si 2.36, Si 2.47, Si 2.62, Si 2.84", "next_site_eV": 1.14, "neighbours_there_Å": "Si 2.29, Si 2.32, Si 2.38, Si 2.39, Si 2.45, Si 2.46, Si 2.77", "guest_moves_Å": 1.8, "film's_largest_move_Å": 1.4, "lesser_sites_passed": 2}, {"top_eV": 1.98, "top_is": "the highest point of a pull or a band, as no saddle converged", "neighbours_at_the_top_Å": "Si 2.29, Si 2.39, Si 2.40, Si 2.63, Si 2.71, Si 2.76, Si 2.92, Si 2.96", "next_site_eV": 0.23, "neighbours_there_Å": "Si 2.35, Si 2.39, Si 2.42, Si 2.53, Si 2.55, Si 2.57, Si 2.60, Si 2.70, Si 2.79", "guest_moves_Å": 2.0, "film's_largest_move_Å": 0.8, "lesser_sites_passed": 1}, {"top_eV": 2.69, "neighbours_at_the_top_Å": "Si 2.27, Si 2.28, Si 2.30, Si 2.42, Si 2.54, Si 2.57", "next_site_eV": 0.61, "neighbours_there_Å": "H 1.67, Si 2.31, Si 2.33, Si 2.40, Si 2.47, Si 2.51, Si 2.52", "guest_moves_Å": 3.7, "film's_largest_move_Å": 1.4, "lesser_sites_passed": 3}, {"top_eV": 2.53, "top_is": "the highest point of a pull or a band, as no saddle converged", "neighbours_at_the_top_Å": "H 1.58, H 1.68, Si 2.33, Si 2.34, Si 2.40, Si 3.01", "next_site_eV": 0.7, "neighbours_there_Å": "H 1.70, H 1.72, Si 2.32, Si 2.48, Si 2.50, Si 2.57, Si 2.58, Si 2.67, Si 2.69", "guest_moves_Å": 3.3, "film's_largest_move_Å": 2.9, "lesser_sites_passed": 2}, {"top_eV": 3.23, "top_is": "the highest point of a pull or a band, as no saddle converged", "neighbours_at_the_top_Å": "H 1.59, H 1.77, Si 2.40, Si 2.42, Si 2.44, Si 2.76, Si 2.99, Si 3.01", "next_site_eV": 1.87, "neighbours_there_Å": "H 1.64, H 1.68, Si 2.26, Si 2.38, Si 2.41, Si 2.44, Si 2.47", "guest_moves_Å": 2.1, "film's_largest_move_Å": 2.6, "lesser_sites_passed": 3}], "film's_bonds_changed_at_the_end": {"broken": {"Si–H": 3, "Si–Si": 11}, "made": {"Si–H": 1, "Si–Si": 9}}, "lasting_change_in_the_film_eV": 1.76}}, "cell 3": {"search": "7 paths that a learned potential proposed, 398 pulls (156 of them drawing together atoms of the film that had lost a bond) and 30 bands met 273 sites and 1 converged saddles, in 34,044 force calls, of which the last 5,665 gained little or nothing.", "r²SCAN": {"lowest_site": {"film's_bonds_changed": {"broken": {"Si–H": 1, "Si–Si": 4}, "made": {"Si–Si": 3}}, "neighbours_Å": "H 1.62, Si 2.37, Si 2.38, Si 2.50, Si 2.50, Si 2.53, Si 2.61, Si 2.84", "cell's_moment_μB": 0, "lowest_empty_level": {"over_the_film's_valence_edge_eV": 1.0, "share_on_the_guest": 0.14}, "film's_strain_energy_eV": 2.2, "atoms_within_3.6_Å_of_the_guest_xyz": "H -0.59 -1.18 0.93; Si 0.11 -0.67 -2.27; Si 0.43 2.34 0.10; Si -2.42 -0.13 -0.62; Si 2.01 -0.87 1.20; Si -0.31 1.03 2.29; Si 1.82 -1.61 -0.94; Si 0.24 1.70 -2.26; H -0.71 3.28 0.34"}, "highest_top": {"distance_from_the_lowest_site_Å": 4.5, "film's_bonds_changed_since_then": {"broken": {"Si–Si": 3}, "made": {"Si–H": 1, "Si–Si": 4}}, "neighbours_Å": "Si 2.34, Si 2.39, Si 2.40, Si 2.45, Si 2.56, Si 2.75, Si 2.88, Si 3.05", "cell's_moment_μB": 0.0, "highest_filled_level": {"over_the_film's_valence_edge_eV": 0.26, "share_on_the_guest": 0.24}, "lowest_empty_level": {"over_the_film's_valence_edge_eV": 0.68, "share_on_the_guest": 0.26}, "film's_strain_energy_eV": 0.45, "atoms_within_3.6_Å_of_the_guest_xyz": "Si 1.28 -1.21 1.53; Si -0.12 1.33 1.99; Si -0.48 -1.60 -1.73; Si 0.77 0.48 -2.28; Si 1.80 1.77 -0.47; Si 0.09 -2.74 0.26; Si -2.03 1.94 0.62; Si -2.68 -1.14 -0.91; H 1.22 -1.27 3.03; Si 0.83 3.25 1.08"}, "hops": [{"top_eV": 2.47, "top_is": "the highest point of a pull or a band, as no saddle converged", "neighbours_at_the_top_Å": "Si 2.35, Si 2.36, Si 2.38, Si 2.40, Si 2.44, Si 2.80", "next_site_eV": 1.51, "neighbours_there_Å": "Si 2.34, Si 2.37, Si 2.39, Si 2.47, Si 2.47, Si 2.85, Si 2.88, Si 3.02", "guest_moves_Å": 3.3, "film's_largest_move_Å": 1.0, "lesser_sites_passed": 3}, {"neighbours_at_the_top_Å": "Si 2.34, Si 2.39, Si 2.40, Si 2.45, Si 2.56, Si 2.75, Si 2.88, Si 3.05", "next_site_eV": 1.22, "neighbours_there_Å": "Si 2.36, Si 2.37, Si 2.49, Si 2.50, Si 2.51, Si 2.52, Si 2.53", "guest_moves_Å": 2.0, "film's_largest_move_Å": 1.0, "lesser_sites_passed": 7}, {"top_eV": 2.42, "top_is": "the highest point of a pull or a band, as no saddle converged", "neighbours_at_the_top_Å": "Si 2.34, Si 2.36, Si 2.40, Si 2.40, Si 2.43, Si 2.69, Si 3.03", "next_site_eV": 1.46, "neighbours_there_Å": "Si 2.28, Si 2.38, Si 2.41, Si 2.44, Si 2.45, Si 2.63, Si 2.79", "guest_moves_Å": 2.1, "film's_largest_move_Å": 1.0, "lesser_sites_passed": 3}, {"top_eV": 2.86, "top_is": "the highest point of a pull or a band, as no saddle converged", "neighbours_at_the_top_Å": "Si 2.28, Si 2.41, Si 2.43, Si 2.53, Si 2.56, Si 2.58, Si 2.67", "next_site_eV": 0.9, "neighbours_there_Å": "Si 2.29, Si 2.42, Si 2.42, Si 2.43, Si 2.46, Si 2.52, Si 2.64", "guest_moves_Å": 3.5, "film's_largest_move_Å": 1.1, "lesser_sites_passed": 4}, {"top_eV": 2.76, "top_is": "the highest point of a pull or a band, as no saddle converged", "neighbours_at_the_top_Å": "Si 2.27, Si 2.37, Si 2.41, Si 2.46, Si 2.52, Si 2.55, Si 2.62", "next_site_eV": 1.88, "neighbours_there_Å": "Si 2.27, Si 2.36, Si 2.38, Si 2.42, Si 2.50, Si 2.51, Si 2.62", "guest_moves_Å": 1.5, "film's_largest_move_Å": 1.3}, {"top_eV": 2.84, "top_is": "the highest point of a pull or a band, as no saddle converged", "neighbours_at_the_top_Å": "Si 2.29, Si 2.35, Si 2.42, Si 2.44, Si 2.44, Si 2.56, Si 2.62, Si 2.87, Si 2.96", "next_site_eV": 2.42, "neighbours_there_Å": "Si 2.31, Si 2.35, Si 2.40, Si 2.41, Si 2.51, Si 2.53", "guest_moves_Å": 2.6, "film's_largest_move_Å": 1.4, "lesser_sites_passed": 5}], "film's_bonds_changed_at_the_end": {"broken": {"Si–Si": 3}, "made": {"Si–H": 2, "Si–Si": 3}}, "lasting_change_in_the_film_eV": 0.46}}}, "doubts": ["Some of these results are doubtful; see the notes after them."], "notes_on_the_results": {"doubts": ["In cell 1 the guest leaves the film damaged, so a lower way probably exists, which may be a collective one.", "At the highest top in cell 2, the program questions the state or energy in HSE06 and DD-PBE0 (gap_may_close).", "The highest top in cell 2 is the highest point of a pull or a band, as no saddle converged, so it's rough.", "In cell 2 the guest leaves the film damaged, so a lower way probably exists, which may be a collective one.", "In cell 3 the guest leaves the film damaged, so a lower way probably exists, which may be a collective one."]}, "run_times": ["further relaxations at one charge, in r²SCAN at the searches' cutoff, in our DFT code, 3 runs (121 atoms): 165 to 195 s each on one H100.", "a stretch of the search for hops, in r²SCAN at the searches' cutoff, in our DFT code, 6 runs (121 atoms): 407 to 2,670 s each on one H100.", "searches for saddles and their ends with a learned potential, and not DFT, 6 runs (121 atoms): 529 to 629 s each on one shared H100.", "saddles from proposed paths, in r²SCAN at the searches' cutoff, in our DFT code, 3 runs (121 atoms): 345 to 670 s each on one H100.", "single points in r²SCAN, with the search for lower states, in our DFT code, 12 runs (120 to 121 atoms): 200 to 1,813 s each on 8 vCPUs (AMD EPYC 9755).", "single points in r²SCAN, then r²SCAN+rVV10, then PBEsol, with the search for lower states, in our DFT code, 8 runs (121 atoms): 313 to 1,724 s each on 8 vCPUs (AMD EPYC 9755).", "single points in HSE06, then DD-PBE0, with the search for lower states, in our DFT code, 8 runs (121 atoms): 27 to 41 s each on one H100.", "relaxations of the film with the guest taken out, in r²SCAN at the searches' cutoff, in our DFT code, 3 runs (120 atoms): 1,675 to 1,749 s each on 4 vCPUs (AMD EPYC 9755).", "bands that could complete a lower chain, in r²SCAN at the searches' cutoff, in our DFT code (121 atoms): 98 s on one H100."]}